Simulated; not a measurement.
{"formula": "Gd0.5Y1.5BiO2", "space_group": "I4/mmm", "property": "random alloy", "of": {"alloy": "(Gd1-xYx)2BiO2", "x": 0.75}, "method": {"name": "r²SCAN on a special quasirandom cell of 60 atoms, at 0 K and without the entropy of mixing", "program": "The DFT code, and icet 4.0 for the arrangement", "known_error": "We have no test on such alloys, and in our tests on eight alloys of two metals, the mixing energy missed the measured or fitted one by 17 meV per atom on average, and by 48 in Cu–Au."}, "notes": ["The distances are means over each shared site's 4 nearest atoms."], "values": {"mixing_energy_meV_per_atom": -0.3, "interaction_parameter_eV_per_shared_site": -0.004, "formation_energy_eV_per_atom": -2.924, "net_spin_moment_μB_per_atom": null, "mean_sizes_of_spin_moments_in_atomic_spheres_μB": {"Gd": 6.84}, "density_g_per_cm3": 7.38, "volume_Å3_per_atom": 20.39, "volume_above_vegards_law_percent": 0.2, "mean_nearest_neighbour_distances_Å": {"Gd–O": 2.26, "Y–O": 2.23}}, "structure": {"cell": {"a": 3.881, "c": 13.537}, "sites": [[{"Gd": 0.25, "Y": 0.75}, "4e", 0, 0, 0.3318], ["Bi", "2a", 0, 0, 0], ["O", "4d", 0, 0.5, 0.25]], "relaxed_in": "r²SCAN", "starting_structure": "one between the relaxed Gd2BiO2 and Y2BiO2, both begun in the structure of Gd2BiO2, which is a calculated one from the Materials Project"}, "ground_state": {"method": "r²SCAN", "program": "dft", "energy_above_hull_meV_per_atom": 0}, "notes_on_the_results": {"notes": ["By a learned potential, Gd2BiO2 would distort in this structure and gain 3 meV per atom. Its energy and volume leave that out, while the alloy's cell was free to distort, so the mixing energy may be too low, and the departure from Vegard's law may be the distortion's.", "By a learned potential, Y2BiO2 would distort in this structure and gain 2 meV per atom. Its energy and volume leave that out, while the alloy's cell was free to distort, so the mixing energy may be too low, and the departure from Vegard's law may be the distortion's.", "The mixing energy takes the end members on the cell's own k-points, and would be 1.1 meV per atom with them on their usual meshes. In our tests on small cells of metals, the k-points left errors of up to 4 meV per atom in the mixing energy.", "The cell's spins were started in the antiferromagnetic order that was found for Gd2BiO2. No other start was tried, so a lower state may exist, and a real alloy's spins may be disordered. The mixing energy is taken from each end member's own lowest state, which for Y2BiO2 has no moments.", "The cell's net moment of 0.23 μB per atom doesn't count as a value, since it depends on how this one arrangement shares the atoms between the two directions of spin.", "The structure is the supercell's average, in Gd2BiO2's symmetry, and the atoms lie up to 0.20 Å from its sites. A learned potential took the relaxation's first steps, and DFT finished it.", "The formation energy is relative to hcp Y (ferromagnetic in r²SCAN, unlike the real metal; the moments lower that metal by about 40 meV per Y atom), ferromagnetic hcp Gd, rhombohedral Bi and O₂ molecules."]}, "run_times": {"this_property": ["r²SCAN single point, 13 runs (spin-polarised): from 4 s (5 atoms, 100 k-points) to 32 s (10 atoms, 288 k-points, light settings) on 4 vCPUs, summing to 2.7 min.", "r²SCAN single point (10 atoms, 512 k-points, spin-polarised): 8 s on 16 vCPUs (AMD EPYC 9R05).", "r²SCAN relaxation (5 atoms, 400 k-points, spin-polarised, 6 steps): 12 s on 4 vCPUs (AMD EPYC).", "r²SCAN single point with band energies (10 atoms, 512 k-points, bands at 186 k-points, spin-polarised): 4 s on one H100 GPU.", "r²SCAN single point with density of states (10 atoms, 162 k-points, 1,296-point k-mesh for the density of states, spin-polarised): 39 s on 4 vCPUs (Intel Xeon 6975P-C).", "r²SCAN+SOC single point with density of states (10 atoms, 162 k-points, 1,296-point k-mesh for the density of states): 6.5 min on 16 vCPUs (Intel Xeon).", "The learned potential PET-MAD, first guess at the structure, which DFT may not use (5 atoms): 11 s on 4 vCPUs (Intel Xeon).", "r²SCAN single point, 6 runs (5 atoms): from 4 s (972 k-points) to 15 s (1,296 k-points) on 4 vCPUs, summing to 51 s.", "r²SCAN single point, 2 runs (spin-polarised): 16 s (10 atoms, 648 k-points) and 9.6 min (60 atoms, 108 k-points) on 16 vCPUs.", "r²SCAN relaxation (5 atoms, 400 k-points, 6 steps): 11 s on 4 vCPUs (Intel Xeon).", "r²SCAN relaxation (60 atoms, 48 k-points, spin-polarised, 2 steps): 5.0 min on 16 vCPUs (AMD EPYC).", "r²SCAN single point with band energies (5 atoms, 400 k-points, bands at 210 k-points): 6 s on 4 vCPUs (AMD EPYC).", "The learned potential PET-OMat, relaxations of the shaken end members, with the choice of their supercell (60 atoms): 50 s on 4 vCPUs (Intel Xeon).", "icet and the learned potential PET-OMat, search for a special quasirandom structure, and its relaxation to start DFT from (60 atoms): 28 s on 4 vCPUs (Intel Xeon).", "r²SCAN relaxation, unconverged (60 atoms, 48 k-points, spin-polarised, 6 steps): 13 min on 16 vCPUs (AMD EPYC).", "Together these used 9.6 vCPU-hours and 4 s of an H100.", "Of these, the runs added for a random alloy's supercell (methods run: r²SCAN, a learned potential) used 7.8 vCPU-hours and 4 s of an H100.", "A calculation may also rest on runs that weren't added for it.", "Its runs, timed or not, include those on its pure end members."]}}